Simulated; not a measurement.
{"formula": "AuPO4", "space_group": "C2/c", "property": "Seebeck coefficient against doping and temperature", "of": {"carriers": "electrons"}, "method": {"name": "Boltzmann equation at a constant relaxation time, on r²SCAN's bands with spin–orbit coupling", "program": "The DFT code and BoltzTraP2 26.3.1"}, "notes": ["BoltzTraP2 interpolated the bands from 288 k-points that symmetry leaves distinct, and misses further points near the edges by about 1 meV.", "Each mass is that of one parabolic band with as many electrons and the same conductivity or Seebeck coefficient.", "The values without an axis are for grains of all orientations side by side. In so low a symmetry the axes are the conductivity's principal ones, which are found anew at each doping and temperature.", "While one sign of carrier conducts, the coefficient depends on how the relaxation time changes with energy, and not on its length. The second set of values has scattering in proportion to the density of states, which in doped crystals missed measurements by more, nearly always falling short, and sometimes had the wrong sign.", "Doping only moves the Fermi level in the static crystal's bands, which is crude at 10²¹ per cm³. Phonon drag and polarons are left out, and whether the crystal can be so doped or so heated isn't calculated.", "The remaining notes are on the crystal's structure and ground state.", "In our tests on compounds of Rh, Ir, Pd, Pt or Au with oxygen or a halogen, the gap in r²SCAN was typically 30 to 50% narrower than HSE06's, which may itself be too wide."], "caution": "Some of these results are doubtful; see the notes after them.", "structure": {"cell": {"a": 7.73, "b": 5.743, "c": 7.73, "beta": 97.72}, "sites": [["Au", "4c", 0.25, 0.25, 0], ["P", "4e", 0, 0.0757, 0.25], ["O", "8f", 0.0205, 0.2267, 0.0882], ["O", "8f", 0.1693, 0.069, 0.7858]], "relaxed_in": "r²SCAN", "starting_structure": "a calculated one from the Materials Project"}, "values": {"net_doping_per_cm3": [1e+18, 1e+19, 1e+20, 1e+21], "seebeck_coefficient_microvolt_per_K": {"300 K": [-721, -523, -326, -143], "600 K": [-791, -593, -395, -199], "900 K": [-823, -624, -426, -227]}, "seebeck_coefficient_with_scattering_by_density_of_states_microvolt_per_K": {"300 K": [-670, -472, -276, -98], "600 K": [-747, -548, -350, -158], "900 K": [-790, -591, -393, -198]}, "seebeck_coefficient_by_axis_microvolt_per_K": {"best conducting": {"300 K": [-734, -535, -338, -154], "600 K": [-802, -604, -406, -208], "900 K": [-835, -636, -438, -240]}, "second": {"300 K": [-720, -521, -325, -142], "600 K": [-789, -590, -392, -195], "900 K": [-815, -616, -418, -218]}, "third": {"300 K": [-695, -497, -299, -113], "600 K": [-764, -565, -367, -173], "900 K": [-800, -602, -403, -206]}}, "conductivity_over_relaxation_time_1e18_per_ohm_m_s": {"300 K": [0.0053, 0.053, 0.53, 5.3], "600 K": [0.0046, 0.046, 0.46, 4.4], "900 K": [0.0037, 0.037, 0.37, 3.5]}, "conductivity_over_relaxation_time_by_axis_1e18_per_ohm_m_s": {"best conducting": {"300 K": [0.0068, 0.068, 0.69, 7.3], "600 K": [0.0065, 0.065, 0.65, 6.4], "900 K": [0.0055, 0.055, 0.55, 5.3]}, "second": {"300 K": [0.0062, 0.062, 0.62, 6.1], "600 K": [0.0053, 0.053, 0.53, 5.0], "900 K": [0.0042, 0.042, 0.41, 3.9]}, "third": {"300 K": [0.003, 0.03, 0.29, 2.5], "600 K": [0.0021, 0.02, 0.2, 1.8], "900 K": [0.0015, 0.015, 0.15, 1.3]}}, "fermi_level_above_the_conduction_band_bottom_eV": {"300 K": [-0.15, -0.09, -0.03, 0.05], "600 K": [-0.36, -0.24, -0.12, 0.01], "900 K": [-0.59, -0.41, -0.23, -0.04]}, "conductivity_mass_in_electron_masses": {"300 K": [5.3, 5.3, 5.3, 5.3], "600 K": [6.1, 6.1, 6.1, 6.4], "900 K": [7.6, 7.6, 7.6, 8.0]}, "seebeck_mass_in_electron_masses": {"300 K": [5.8, 5.8, 5.8, 5.7], "600 K": [5.0, 5.0, 5.0, 4.7], "900 K": [4.3, 4.3, 4.2, 4.0]}, "highest_power_factor_over_relaxation_time_1e10_W_per_m_K2_s": {"300 K": 11, "600 K": 17, "900 K": 18}, "doping_at_that_power_factor_per_cm3": {"300 K": 1e+21, "600 K": 1e+21, "900 K": 1e+21}, "seebeck_coefficient_at_that_power_factor_microvolt_per_K": {"300 K": -143, "600 K": -199, "900 K": -227}, "gap_of_these_bands_eV": 2.28}, "ground_state": {"method": "r²SCAN", "program": "dft", "energy_above_hull_meV_per_atom": 0, "magnetic_order": "none"}, "notes_on_the_results": {"notes": ["The electrons are so heavy that they may hop rather than move in bands, which the calculation assumes.", "The bands have a gap of 2.28 eV, against a gap of 2.24 eV without spin–orbit coupling.", "Within 0.3 eV of their bottom, the conduction bands have minima at the zone-boundary point k = (1, 0, 0) (one valley). Here k is in the reciprocal axes of the conventional cell. Valleys with a barrier of under 15 meV between them count as one.", "The highest power factor is sought among the dopings of 10¹⁷ to 10²¹ per cm³ that give the coefficient the carriers' own sign, and leave the Fermi level within 0.5 eV of the gap. At 300, 600 and 900 K it is still rising at one of those limits."], "on_the_method": {"known_error": "In our only tests with gaps over 1 eV in r²SCAN, on three oxides and TiCoSb, whose gaps reach 2.2 eV, it fell short of all 14 measured coefficients, typically by a third."}}, "run_times": {"this_property": ["r²SCAN+SOC single point with band energies, 3 runs (12 atoms, 63 k-points): from 7 s (bands at 5 k-points) to 38 s (bands at 243 k-points) on 16 vCPUs (AMD EPYC), summing to 63 s.", "BoltzTraP2, band interpolation and Boltzmann transport (12 atoms, 8 bands, 288 irreducible k-points): 5 s on 4 vCPUs (AMD EPYC).", "BoltzTraP2, band interpolation and search for valleys (12 atoms, 8 bands, 288 irreducible k-points): 3 s on 4 vCPUs (AMD EPYC).", "Together these used 17 vCPU-minutes."]}}